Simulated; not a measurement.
{"fragment": "Mo(N(CH3)2)3", "formula": "MoC6H18N3", "face": "Mo(321)", "about": "Part of a network of reactions for the thermal atomic layer deposition of Mo on itself. The slab was cut from the crystal at rev-vdW-DF2's lattice (a = 3.149 Å), and is 8.2 Å thick, with its lowest 45% of atoms held. It has narrow (110) terraces, between close-packed steps. In rev-vdW-DF2's tests of this slab with Cl, CO and an adatom, a finer k-mesh than the energies' moved an energy of adsorption by up to 0.02 eV (0.9%), a wider cell (where the site was the same) by 0.010 eV (0.5%), and more held layers by 0.007 eV (0.4%), where the percentages are of those energies' mean size.", "method": "Plane-wave PAW DFT. rev-vdW-DF2 made the structures and vibrations, from starts that learned potentials proposed, and r²SCAN+rVV10, optB88-vdW and RPBE are single points on those structures. optB88-vdW is close kin to rev-vdW-DF2, so their agreement shows little, and RPBE has no dispersion, so it binds large fragments too weakly. A star marks what is adsorbed. Each fragment is alone in its cell on a clean face, where a film that grows is crowded and rough. Energies are electronic, with no zero-point energy unless they say so. The slab is Mo99, with its lowest 45 atoms held, in a cell of 1.67 nm² by 25 Å, with a dipole correction. Its k-mesh is 2×2 shifted for structures and 2×2 shifted for energies, which are extrapolated from a Gaussian smearing of 0.2 eV. Each energy had a search for lower electronic states. rev-vdW-DF2's also tested for a magnet, and the other methods have spin only where it found one. Free molecules and solids were relaxed in rev-vdW-DF2 too, in cells and meshes of their own, and each method has one cutoff for them and the slab. Atoms count as bonded within 1.22 times the sum of their covalent radii plus 0.1 Å, and hollows of different stacking aren't told apart. Wavenumbers are with the slab held still, so by the reduced mass the stretch of a bond to one of its atoms is too low, by up to about half where that atom is much the lighter.", "search": "The learned potential PET-MAD relaxed 112 starts, which were made by docking it at random sites. It then tried 96 changes to the lowest. Another learned potential relaxed 144 more starts. DFT relaxed 4 of the proposed structures.", "known_errors": ["Against 9 binding energies of H, O and small molecules on Ru, Rh and Ir, derived from measurements, the mean absolute error was 0.33 eV (29% of the mean size) in rev-vdW-DF2, 0.49 (43%) in r²SCAN+rVV10, 0.33 (29%) in optB88-vdW and 0.29 (25%) in RPBE. In rev-vdW-DF2, all of them were too strong. RPBE's error is mostly that of NH₃ and two alkanes, which it binds too weakly or not at all. In rev-vdW-DF2, 7 differences between them of over 0.2 eV (0.61 on average) were 25% off, and 100% had the right sign. So rev-vdW-DF2 missed our pass mark (0.2 eV and 25%, with differences under 50% off and 85% right in sign). Trends between faces are barely tested. No measured case had a halogen, a precursor or a large ligand, or was on Mo or a compound.", "In all 26 whole reactions that were checked against tabulated enthalpies (of metal halides, carbonyls and RuO₄), all four methods put the way from the gaseous precursor to the film too far uphill, by a mean 1.6 to 1.9 eV a molecule (47% to 57% of the mean size). Their spread doesn't show this error, and how it's shared among the steps is unknown.", "A random 75 early fragments were searched again, about three times as hard and from another seed. In rev-vdW-DF2 that found a state over 0.1 eV lower (3% of a mean formation energy) in 6 of them, by at most 0.8 eV. The larger ones among them had had about 50 to 65 starts on PET-MAD, where later ones have 112."], "first_starts_that_became_something_else_on_PET-MAD": {"Mo(N(CH3)2)2* + N(CH3)2*": 9}, "formation_energy_eV": {"reaction": "Mo(solid) + 6 CH4(g) + 3 NH3(g) → Mo(N(CH3)2)3* + 7.5 H2(g)", "rev-vdW-DF2": 2.61, "r²SCAN+rVV10": 2.93, "optB88-vdW": 2.42, "RPBE": 6.52, "range": "4.10 eV, 113% of their mean size (0.51 eV without RPBE)", "signs": "agree"}, "in_rev-vdW-DF2": {"bonded": "Mo to 6 Mo; N to 1 Mo (×3); C to 1 Mo", "bonds_to_the_slab_Å": {"Mo1–Mo(s)": [2.48, 2.65, 2.84, 2.96, 3.09, 3.4], "N6–Mo(s)": [2.16], "N15–Mo(s)": [2.14], "C16–Mo(s)": [2.59], "N24–Mo(s)": [2.21]}, "own_bonds_Å": {"Mo1–N6": 2.19, "C2–N6": 1.47, "N6–C7": 1.47, "Mo1–N15": 2.37, "C11–N15": 1.47, "N15–C16": 1.45, "Mo1–N24": 2.15, "C20–N24": 1.46, "N24–C25": 1.48}, "bader_charge_e": -0.83, "bader_charges_e": {"Mo1": 0.79, "C2": 0.28, "N6": -1.11, "C7": 0.3, "C11": 0.31, "N15": -1.08, "C16": 0.25, "C20": 0.31, "N24": -1.1, "C25": 0.27}, "work_function_eV": {"clean": 4.46, "with_it": 3.58}, "d_band_centre_of_the_bonded_atoms_when_clean_eV": -0.19, "largest_move_of_a_slab_atom_Å": 0.22, "wavenumbers_cm-1": "66 85 99 100 116 121 136 145 169 178 187 198 208 219 230 246 261 268 272 282 313 330 360 371 401 434 464 488 501 535 877 886 897 996 1003 1012 1040 1043 1055 1082 1086 1088 1100 1102 1108 1170 1173 1176 1323 1350 1368 1374 1383 1391 1394 1397 1399 1406 1412 1416 1420 1428 1441 1453 1462 1471 2574 2784 2789 2802 2812 2834 2858 2871 2880 2884 2890 2896 2915 2916 2923 2960 2983 3098", "poses_and_their_eV_above_it_on_the_structures_mesh": [["Mo to 6 Mo; N to 1 Mo (×3); C to 1 Mo", 0.0], ["Mo to 4 Mo; N to 1 Mo (×3); C to 1 Mo", 0.22], ["Mo to 6 Mo; N to 1 Mo (×3)", 0.39], ["Mo to 5 Mo; N to 1 Mo (×3)", 0.55]], "structure_Å": "Mo1 0.00 0.00 1.03; C2 -0.86 -2.59 2.83; H3 -0.11 -3.29 2.39; H4 -0.40 -2.14 3.72; H5 -1.72 -3.20 3.14; N6 -1.28 -1.59 1.83; C7 -2.62 -1.10 2.21; H8 -2.59 -0.60 3.20; H9 -3.00 -0.40 1.46; H10 -3.34 -1.94 2.26; C11 2.18 -1.72 3.17; H12 1.63 -2.63 2.94; H13 1.89 -1.35 4.17; H14 3.25 -2.01 3.21; N15 1.98 -0.69 2.14; C16 3.07 0.26 2.31; H17 3.01 1.10 1.57; H18 3.09 0.73 3.31; H19 4.08 -0.26 2.24; C20 1.25 2.85 2.13; H21 1.60 2.48 3.11; H22 0.95 3.91 2.26; H23 2.12 2.82 1.44; N24 0.13 2.06 1.61; C25 -0.97 2.21 2.58; H26 -1.83 1.58 2.30; H27 -0.63 1.95 3.61; H28 -1.33 3.26 2.60; Mo(s) 1.69 0.77 -1.43; Mo(s) -0.69 -0.60 -1.45; Mo(s) -2.71 1.04 -0.72; Mo(s) -0.34 2.35 -0.53; Mo(s) -0.67 -2.72 0.10; Mo(s) 1.88 -1.33 0.09; Mo(s) 4.32 0.05 0.05"}, "run_times": ["a search for a fragment's poses with the learned potential PET-MAD (127 atoms): 1,662 s on 16 vCPUs (Intel Xeon).", "relaxations with a learned potential, and not DFT (127 atoms): 25 s on one shared H100.", "rev-vdW-DF2 relaxation of a slab, 5 runs (99 to 127 atoms): 82 to 2,017 s each on 16 vCPUs (AMD EPYC, Intel Xeon).", "rev-vdW-DF2 single point on a slab, with a search for lower electronic states, 3 runs (99 to 127 atoms): 57 to 800 s each on 16 vCPUs (AMD EPYC, Intel Xeon).", "r²SCAN+rVV10 single point on a slab, with a search for lower electronic states, 2 runs (99 to 127 atoms): 197 to 277 s each on 16 vCPUs (AMD EPYC).", "optB88-vdW single point on a slab, with a search for lower electronic states, 2 runs (99 to 127 atoms): 90 to 152 s each on 16 vCPUs (AMD EPYC, Intel Xeon).", "RPBE single point on a slab, with a search for lower electronic states, 2 runs (99 to 127 atoms): 51 to 169 s each on 16 vCPUs (AMD EPYC, Intel Xeon).", "rev-vdW-DF2 force constants of an adsorbate by finite differences in the DFT code, 5 runs (127 atoms): 970 to 3,972 s each on 16 vCPUs (AMD EPYC, Intel Xeon)."]}